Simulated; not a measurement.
{"subject": "A step of wet etching: the Si–F bond of Si(OH)₃–F, attacked in water by water, helped by F⁻, with 3 further water molecules", "context": "The molecule can be a dissolved product of etching. The etchant is met in ammonium fluoride. Clusters and etchants are crossed systematically, so this needn't be a workable etch, and one step's rate isn't a film's etch rate.", "cluster_smiles": "O[Si:1](O)(O)[F:2]", "etchant_smiles": "[OH2:3].[F-]", "numbered_atoms": "1 is the centre, 2 leaves it, and 3 or an atom like it attacks. Protons on N, O, S and halogens are free to move, so the names are of the starting forms.", "total_charge": -1, "method": {"search": "A learned potential (OrbMol-v2), with a correction for the solvent that we fitted to DFT, searched at random for the complexes, intermediates and saddles, with protons passing directly or by way of the other molecules. It kept only paths on which the named etchant breaks the named bond, though a water may bind the centre too, and which leave the cluster's other bonds whole. So an attack by another of the molecules, on another bond or on a capping group may be faster. Most of that search ran on a quicker network that we taught to copy the potential, which then refined the lowest. All structures are closed shells, so no path by way of radicals, or of the solid's own electrons and holes, was searched.", "structures_and_vibrations": "B3LYP-D4 in PySCF, in a C-PCM continuum of water with SMD's radii (but at least 2 Å for metals), then converged the lowest candidates, followed each saddle downhill to both its ends by relaxations in short steps, and gave the vibrations, by differences of its forces. Its basis is def2-SVP on H to F, and def2-TZVP on heavier atoms without the main groups' f functions, with diffuse functions on N, chalcogens and halogens. Every structure, vibration and energy here is from DFT or beyond. ", "energies": "Final energies are single points by PySCF, in the def2-TZVPD basis with density fitting, in SMD's continuum of water at 25 °C, with SMD18's radii for Br and I and at least 2 Å for each metal. Elements past Kr have def2's scalar-relativistic core potentials, and there is no other relativity, no spin–orbit coupling and no counterpoise correction. The second continuum is C-PCM, with 1.2 times the van der Waals radii (1.32 Å for H, and at least 2.4 Å for metals) and no surface tensions. The values in a vacuum are on the same structures. There most ions with two or more negative charges don't bind their last electrons, which only the basis holds in. CCSD(T) is a composite estimate of its basis limit in a vacuum, with ωB97M-V's solvation energy added: Hartree–Fock in quadruple zeta, MP2's correlation extrapolated from triple and quadruple zeta (both by PySCF), and Psi4's DLPNO-CCSD(T) less its local MP2 in triple zeta, with its normal cut-offs, but for a tight one on pairs and looser ones on triples. The bases are jun-cc-pV(n+d)Z for H, B to F and Al to Cl, cc-pwCVnZ for the d block, and aug-cc-pwCVnZ less its highest diffuse shell for the heavier p block, with core potentials from Cu on. The d block's outer cores and the heavier p block's d shells are correlated, and other cores are frozen. On 14 small reactions of ours, the local approximation was 0.014 eV (0.6% of their mean size) from canonical CCSD(T) on average, and at most 0.04 eV (3%), and bound every complex a little too weakly.", "charges_and_bond_orders": "Charges, Wiberg's bond orders (both in intrinsic atomic orbitals) and frontier levels are ωB97M-V's in SMD. Atoms are numbered by their lines in that point's own structure, and angles are in degrees.", "free_energies": "A free energy adds to each method's energy the zero-point and thermal terms of a rigid rotor and harmonic oscillator, with Grimme's free-rotor entropy for soft modes, at 1 mol/L. Each state is the lowest arrangement that was found for it, with no symmetry number or entropy of conformers, so values are for one bond. Changes of conformer and of hydrogen bonds, the moves of protons away from an intermediate's centre or within the reactants' and products' complexes, and a metal's uptake of water are all taken to be fast.", "barriers_and_rates": "The barrier is the largest rise in free energy along the path, from the separate reactants, their complex, or any intermediate that is reached before that rise's top. B3LYP-D4, with estimated thermal terms, judges which minima off the path are so reached. But where such a minimum seemed deep enough to raise the barrier, and its way in lay within about 30 kJ/mol of that top, ωB97M-V at 25 °C settles it for all methods. Every method's barrier is along the path that is lowest by ωB97M-V, which needn't be its own lowest. Rates are Eyring's, with no tunnelling or recrossing. The continuum is that of pure water at 25 °C at every temperature, which is a rough stand-in for a hot or concentrated bath, and its own entropy is counted in the energy. Bringing molecules together costs a gas's entropy here, so a barrier from the separate reactants probably grows too fast with temperature, by roughly 15 kJ/mol in 100 K, and these rates give no reliable activation energy."}, "known_errors": "These calculations missed their check against measurements, in every method. On 31 measured rates of molecules in water, ωB97M-V's barriers are 13 kJ/mol (17%) off on average, which is over a hundredfold in rate. It orders 49 of 53 clearly different pairs of molecules' rates rightly, but its differences are about as far off as the measured ones are large. Against 19 etch rates of Si, Ge and their compounds, each taken as one site's barrier, it's 27 kJ/mol (30%) off, and orders only 16 of 21 clear pairs rightly, so it doesn't predict selectivities. Its 22 activation energies are 30 kJ/mol (51%) too low on average. No molecule tested an oxidation, fluoride's attack on Si, or any bond of Si or Ge but Si–O, and nothing tested HfO₂, ZrO₂, a low-k film or any III–V compound but AlN. Water's own path also runs in such a bath, so a barrier above water's doesn't mean that this etchant slows the step. In our own tests, three new searches in place of the one, with an earlier and less thorough way of following them up, moved 102 barriers by 4 kJ/mol (6%) on average, 13 of them by over 10, and by at most 26. Converging and vibrating the structures again in a triple-zeta basis on every atom moved 21 smaller cases' barriers by 1.2 kJ/mol (1.4%) on average, and by at most 4. The forces leave out the grid's response. Adding it, on a finer grid, moved 34 structures' free energies by 0.3 kJ/mol on average (0.4% of a typical barrier), and by at most 3.", "separate_reactants": {"about": "The zero of every level is the cluster alone at 1 mol/L, and the etchant together with its waters at 1 mol/L, each in the continuum. The etchant's waters are arranged as in a further search, for forms with fewer hydrogen bonds, whose softer vibrations lower the free energy. ", "cluster": {"centre": "Si2", "centre's_charge": 2.03, "centre's_neighbours": [{"atoms": "Si2–F5", "group": "F, which leaves", "length_ang": 1.612, "bond_order": 0.62, "charge": -0.59, "hydrogen_bonds_accepted": 0}, {"atoms": "Si2–O1", "group": "OH", "length_ang": 1.621, "bond_order": 0.77, "charge": -0.91, "hydrogen_bonds_accepted": 0, "angle_from_the_leaving_atom": 109}, {"atoms": "Si2–O3", "group": "OH", "length_ang": 1.624, "bond_order": 0.77, "charge": -0.92, "hydrogen_bonds_accepted": 0, "angle_from_the_leaving_atom": 107}, {"atoms": "Si2–O4", "group": "OH", "length_ang": 1.617, "bond_order": 0.77, "charge": -0.91, "hydrogen_bonds_accepted": 0, "angle_from_the_leaving_atom": 111}], "highest_filled_eV": -11.903, "lowest_empty_eV": 0.567}, "etchant_with_its_waters": {"molecules": "F⁻ + 4 H₂O", "highest_filled_eV": -11.175, "imaginary_modes_counted_as_real_per_cm": ["52i", "10i"]}}, "mechanism": "associative: the centre takes a new group, and the bond breaks afterwards", "lowest_path_found": [{"point": "the reactants' complex", "molecules": "SiH₃O₃F + F⁻ + 4 H₂O", "free_energy_at_25_C_kJ_per_mol": {"ωB97M-V": 20.1, "PBE0-D3(BJ)": 9.9, "r²SCAN-D4": 6.9, "LC-ωPBE-D3(BJ)": 23.9, "CCSD(T)": 24.5, "ωB97M-V in C-PCM": 7.8}, "energy_without_thermal_terms_by_ωB97M-V_kJ_per_mol": -68.2, "centre": "Si2", "centre's_charge": 1.99, "centre's_neighbours": [{"atoms": "Si2–F5", "group": "F, which leaves", "length_ang": 1.612, "bond_order": 0.61, "charge": -0.6, "hydrogen_bonds_accepted": 0}, {"atoms": "Si2–O1", "group": "OH", "length_ang": 1.628, "bond_order": 0.77, "charge": -0.95, "hydrogen_bonds_accepted": 0, "angle_from_the_leaving_atom": 105}, {"atoms": "Si2–O3", "group": "OH", "length_ang": 1.626, "bond_order": 0.77, "charge": -0.96, "hydrogen_bonds_accepted": 0, "angle_from_the_leaving_atom": 106}, {"atoms": "Si2–O4", "group": "OH", "length_ang": 1.618, "bond_order": 0.79, "charge": -0.97, "hydrogen_bonds_accepted": 0, "angle_from_the_leaving_atom": 105}]}, {"point": "saddle 1", "what": "Between the two ends of its descents, Si2–O9 forms.", "unstable_mode_per_cm": "126i", "that_mode_mostly_changes": ["Si2–O9"], "free_energy_at_25_C_kJ_per_mol": {"ωB97M-V": 50.7, "PBE0-D3(BJ)": 50.0, "r²SCAN-D4": 42.4, "LC-ωPBE-D3(BJ)": 56.6, "CCSD(T)": 57.7, "ωB97M-V in C-PCM": 42.9}, "energy_without_thermal_terms_by_ωB97M-V_kJ_per_mol": -40.2, "centre": "Si2", "centre's_charge": 1.94, "centre's_neighbours": [{"atoms": "Si2–F5", "group": "F, which leaves", "length_ang": 1.657, "bond_order": 0.54, "charge": -0.64, "hydrogen_bonds_accepted": 0}, {"atoms": "Si2–O1", "group": "OH", "length_ang": 1.655, "bond_order": 0.72, "charge": -0.92, "hydrogen_bonds_accepted": 0, "angle_from_the_leaving_atom": 94}, {"atoms": "Si2–O3", "group": "OH", "length_ang": 1.654, "bond_order": 0.72, "charge": -0.92, "hydrogen_bonds_accepted": 0, "angle_from_the_leaving_atom": 95}, {"atoms": "Si2–O4", "group": "OH", "length_ang": 1.63, "bond_order": 0.78, "charge": -0.95, "hydrogen_bonds_accepted": 0, "angle_from_the_leaving_atom": 96}, {"atoms": "Si2–O9", "group": "OH₂", "length_ang": 2.203, "bond_order": 0.25, "charge": -0.77, "hydrogen_bonds_accepted": 0, "angle_from_the_leaving_atom": 175}]}, {"point": "intermediate 1", "what": "an adduct", "molecules": "SiH₅O₄F + F⁻ + 3 H₂O", "free_energy_at_25_C_kJ_per_mol": {"ωB97M-V": 46.0, "PBE0-D3(BJ)": 45.6, "r²SCAN-D4": 38.0, "LC-ωPBE-D3(BJ)": 49.5, "CCSD(T)": 52.5, "ωB97M-V in C-PCM": 38.7}, "energy_without_thermal_terms_by_ωB97M-V_kJ_per_mol": -47.0, "centre": "Si2", "centre's_charge": 1.92, "centre's_neighbours": [{"atoms": "Si2–F5", "group": "F, which leaves", "length_ang": 1.722, "bond_order": 0.5, "charge": -0.65, "hydrogen_bonds_accepted": 0}, {"atoms": "Si2–O1", "group": "OH", "length_ang": 1.668, "bond_order": 0.71, "charge": -0.93, "hydrogen_bonds_accepted": 0, "angle_from_the_leaving_atom": 92}, {"atoms": "Si2–O3", "group": "OH", "length_ang": 1.68, "bond_order": 0.68, "charge": -0.9, "hydrogen_bonds_accepted": 1, "angle_from_the_leaving_atom": 92}, {"atoms": "Si2–O4", "group": "OH", "length_ang": 1.669, "bond_order": 0.71, "charge": -0.93, "hydrogen_bonds_accepted": 0, "angle_from_the_leaving_atom": 93}, {"atoms": "Si2–O6", "group": "OH₂", "length_ang": 1.832, "bond_order": 0.43, "charge": -0.74, "hydrogen_bonds_accepted": 0, "angle_from_the_leaving_atom": 178}]}, {"point": "saddle 2", "what": "Between the two ends of its descents, H21 moves from O10 to F7.", "unstable_mode_per_cm": "27i", "that_mode_mostly_changes": ["F7–H21", "O10–H21"], "free_energy_at_25_C_kJ_per_mol": {"ωB97M-V": 50.0, "PBE0-D3(BJ)": 50.2, "r²SCAN-D4": 43.3, "LC-ωPBE-D3(BJ)": 52.7, "CCSD(T)": 55.3, "ωB97M-V in C-PCM": 44.8}, "energy_without_thermal_terms_by_ωB97M-V_kJ_per_mol": -32.6, "centre": "Si2", "centre's_charge": 1.92, "centre's_neighbours": [{"atoms": "Si2–F5", "group": "F, which leaves", "length_ang": 1.72, "bond_order": 0.49, "charge": -0.66, "hydrogen_bonds_accepted": 0}, {"atoms": "Si2–O1", "group": "OH", "length_ang": 1.683, "bond_order": 0.68, "charge": -0.89, "hydrogen_bonds_accepted": 1, "angle_from_the_leaving_atom": 91}, {"atoms": "Si2–O3", "group": "OH", "length_ang": 1.671, "bond_order": 0.71, "charge": -0.92, "hydrogen_bonds_accepted": 0, "angle_from_the_leaving_atom": 89}, {"atoms": "Si2–O4", "group": "OH", "length_ang": 1.685, "bond_order": 0.67, "charge": -0.9, "hydrogen_bonds_accepted": 1, "angle_from_the_leaving_atom": 91}, {"atoms": "Si2–O10", "group": "OH₂", "length_ang": 1.81, "bond_order": 0.48, "charge": -0.8, "hydrogen_bonds_accepted": 0, "angle_from_the_leaving_atom": 180}], "other_changing_bonds": [{"atoms": "F7–H21", "length_ang": 1.16, "bond_order": 0.39}, {"atoms": "O10–H21", "length_ang": 1.187, "bond_order": 0.44}]}, {"point": "intermediate 2", "what": "an adduct", "molecules": "SiH₄O₄F⁻ + HF + 3 H₂O", "free_energy_at_25_C_kJ_per_mol": {"ωB97M-V": 49.5, "PBE0-D3(BJ)": 48.7, "r²SCAN-D4": 44.4, "LC-ωPBE-D3(BJ)": 52.9, "CCSD(T)": 53.9, "ωB97M-V in C-PCM": 37.1}, "energy_without_thermal_terms_by_ωB97M-V_kJ_per_mol": -38.0, "centre": "Si2", "centre's_charge": 1.91, "centre's_neighbours": [{"atoms": "Si2–F5", "group": "F, which leaves", "length_ang": 1.753, "bond_order": 0.47, "charge": -0.67, "hydrogen_bonds_accepted": 0}, {"atoms": "Si2–O1", "group": "OH", "length_ang": 1.688, "bond_order": 0.67, "charge": -0.89, "hydrogen_bonds_accepted": 1, "angle_from_the_leaving_atom": 90}, {"atoms": "Si2–O3", "group": "OH", "length_ang": 1.676, "bond_order": 0.7, "charge": -0.93, "hydrogen_bonds_accepted": 0, "angle_from_the_leaving_atom": 90}, {"atoms": "Si2–O4", "group": "OH", "length_ang": 1.691, "bond_order": 0.66, "charge": -0.89, "hydrogen_bonds_accepted": 1, "angle_from_the_leaving_atom": 89}, {"atoms": "Si2–O10", "group": "OH", "length_ang": 1.757, "bond_order": 0.53, "charge": -0.85, "hydrogen_bonds_accepted": 1, "angle_from_the_leaving_atom": 179}]}, {"point": "saddle 3", "what": "Between the two ends of its descents, Si2–F5 breaks and H18 moves from F7 to O9.", "unstable_mode_per_cm": "188i", "that_mode_mostly_changes": ["Si2–F5"], "free_energy_at_25_C_kJ_per_mol": {"ωB97M-V": 72.3, "PBE0-D3(BJ)": 69.8, "r²SCAN-D4": 60.5, "LC-ωPBE-D3(BJ)": 75.7, "CCSD(T)": 85.3, "ωB97M-V in C-PCM": 65.0}, "energy_without_thermal_terms_by_ωB97M-V_kJ_per_mol": -11.1, "centre": "Si2", "centre's_charge": 1.91, "centre's_neighbours": [{"atoms": "Si2–F5", "group": "F, which leaves", "length_ang": 2.176, "bond_order": 0.23, "charge": -0.69, "hydrogen_bonds_accepted": 1}, {"atoms": "Si2–O1", "group": "OH", "length_ang": 1.659, "bond_order": 0.72, "charge": -0.93, "hydrogen_bonds_accepted": 0, "angle_from_the_leaving_atom": 81}, {"atoms": "Si2–O3", "group": "OH", "length_ang": 1.657, "bond_order": 0.71, "charge": -0.91, "hydrogen_bonds_accepted": 1, "angle_from_the_leaving_atom": 85}, {"atoms": "Si2–O4", "group": "OH", "length_ang": 1.657, "bond_order": 0.72, "charge": -0.92, "hydrogen_bonds_accepted": 0, "angle_from_the_leaving_atom": 81}, {"atoms": "Si2–O10", "group": "OH", "length_ang": 1.682, "bond_order": 0.66, "charge": -0.95, "hydrogen_bonds_accepted": 0, "angle_from_the_leaving_atom": 175}], "other_changing_bonds": [{"atoms": "F7–H18", "length_ang": 1.14, "bond_order": 0.41}, {"atoms": "O9–H18", "length_ang": 1.21, "bond_order": 0.42}]}, {"point": "the products' complex", "molecules": "SiH₄O₄ + HF₂⁻ + 3 H₂O", "free_energy_at_25_C_kJ_per_mol": {"ωB97M-V": 24.2, "PBE0-D3(BJ)": 15.7, "r²SCAN-D4": 12.4, "LC-ωPBE-D3(BJ)": 26.4, "CCSD(T)": 32.2, "ωB97M-V in C-PCM": 14.2}, "energy_without_thermal_terms_by_ωB97M-V_kJ_per_mol": -54.2, "centre": "Si2", "centre's_charge": 1.94, "centre's_neighbours": [{"atoms": "Si2–F5", "group": "F, which leaves", "length_ang": 3.683, "bond_order": 0, "charge": -0.59, "hydrogen_bonds_accepted": 3}, {"atoms": "Si2–O1", "group": "OH", "length_ang": 1.64, "bond_order": 0.75, "charge": -0.94, "hydrogen_bonds_accepted": 0}, {"atoms": "Si2–O3", "group": "OH", "length_ang": 1.628, "bond_order": 0.77, "charge": -0.96, "hydrogen_bonds_accepted": 0}, {"atoms": "Si2–O4", "group": "OH", "length_ang": 1.64, "bond_order": 0.75, "charge": -0.94, "hydrogen_bonds_accepted": 0}, {"atoms": "Si2–O9", "group": "OH", "length_ang": 1.638, "bond_order": 0.74, "charge": -0.92, "hydrogen_bonds_accepted": 0}]}], "barrier": {"at_25_C_kJ_per_mol": {"ωB97M-V": 72.3, "PBE0-D3(BJ)": 69.8, "r²SCAN-D4": 60.5, "LC-ωPBE-D3(BJ)": 75.7, "CCSD(T)": 85.3, "ωB97M-V in C-PCM": 65.0}, "range_over_the_methods_kJ_per_mol": 24.8, "that_range_as_percent_of_ωB97M-V's_barrier": 34, "by_ωB97M-V_it_runs": "from the separate reactants to saddle 3", "its_parts_by_ωB97M-V_kJ_per_mol": {"energy_in_a_vacuum": -69.7, "the_continuum": 58.6, "zero_point_energy": 13.0, "thermal_enthalpy": -11.2, "minus_T_times_entropy": 81.5}, "the_same_rise_by_the_structures'_B3LYP-D4_kJ_per_mol": 66.8}, "rates": [{"celsius": 25, "barrier_by_ωB97M-V_kJ_per_mol": 72.3, "log10_of_the_rate_per_second_with_1_mol_per_L_of_etchant": {"ωB97M-V": 0.1, "PBE0-D3(BJ)": 0.6, "r²SCAN-D4": 2.2, "LC-ωPBE-D3(BJ)": -0.5, "CCSD(T)": -2.2, "ωB97M-V in C-PCM": 1.4}, "log10_of_the_dilute_rate_constant_from_the_separate_reactants_by_ωB97M-V_L_per_mol_s": 0.1}, {"celsius": 80, "barrier_by_ωB97M-V_kJ_per_mol": 86.3, "log10_of_the_rate_per_second_with_1_mol_per_L_of_etchant": {"ωB97M-V": 0.1, "PBE0-D3(BJ)": 0.5, "r²SCAN-D4": 1.8, "LC-ωPBE-D3(BJ)": -0.4, "CCSD(T)": -1.8, "ωB97M-V in C-PCM": 1.2}}], "net_reaction": {"about": "That bond's reaction with the neutral reagent, between separate molecules in the continuum with no explicit water, each at 1 mol/L but for water, which is pure. Against eight measured equilibria, ωB97M-V's net reactions are 28 kJ/mol (109%) too favourable for the four in which HF replaces a borate's OH, and 6 (47%) off on average for the rest. Against the NBS tables (Wagman et al., J. Phys. Chem. Ref. Data 11, Suppl. 2, 1982), ωB97M-V in SMD hydrates a lone HF 14 kJ/mol (43%) too weakly, and a water 4 kJ/mol (16%) too strongly, which by itself makes the side with HF too high.", "smiles": "O + O[Si](O)(O)F >> F + O[Si](O)(O)O", "free_energy_at_25_C_kJ_per_mol": {"ωB97M-V": 34.2, "PBE0-D3(BJ)": 32.8, "r²SCAN-D4": 36.2, "LC-ωPBE-D3(BJ)": 33.0, "CCSD(T)": 35.1, "ωB97M-V in C-PCM": 31.8}, "energy_without_thermal_terms_by_ωB97M-V_kJ_per_mol": 40.0}, "other_saddles_or_held_points": {"about": "These are the structures' own B3LYP-D4 energies, with no thermal terms, above the reactants' complex. None is on the paths above.", "list": [{"between": ["the products' complex", "intermediate 1"], "is_a_saddle": true, "energy_kJ_per_mol": 76.2, "changing_bonds_ang": ["Si–F 2.29", "O–H 1.37", "F–H 1.03"]}]}, "starts_in_the_search": 9285, "doubts": ["Some of these results are doubtful; see the notes after them."], "series": ["Si–F, with OH or F on the centre, in which what changes is the number of F groups on the centre", "Si–F, with OH or OSiH₃ on the centre, in which what changes is the number of OSiH₃ groups on the centre", "Si(OH)₃–F with each etchant"], "structures_ang": {"the separate cluster": ["O -1.087 -1.129 0.441", "Si -0.142 0.113 -0.001", "O 1.451 -0.195 -0.054", "O -0.678 0.520 -1.471", "F -0.366 1.325 1.038", "H -0.945 -1.585 1.284", "H 1.980 -0.239 0.757", "H -0.212 1.190 -1.994"], "the reactants' complex": ["O 2.065 0.593 1.204", "Si 0.764 1.480 1.619", "O 0.259 2.452 0.417", "O -0.421 0.627 2.313", "F 1.292 2.463 2.783", "O 1.694 -0.864 -1.022", "F -1.756 -0.966 0.912", "O -0.084 -2.651 -0.110", "O 0.004 1.186 -1.905", "O -2.443 0.070 -1.365", "H 2.011 0.035 0.382", "H 0.160 2.039 -0.492", "H -0.972 -0.016 1.750", "H 1.090 -1.599 -0.721", "H 2.430 -1.286 -1.489", "H -0.744 -2.036 0.325", "H 0.269 -3.197 0.608", "H -0.896 0.790 -1.787", "H 0.625 0.439 -1.753", "H -2.234 -0.313 -0.466", "H -3.112 0.751 -1.203"], "saddle 1": ["O 2.273 1.537 0.902", "Si 0.663 1.689 1.250", "O -0.176 2.975 0.634", "O -0.155 0.400 1.822", "F 0.933 2.397 2.724", "O 1.672 -1.483 -1.035", "F -1.803 -1.183 0.649", "O -0.311 -3.106 -0.163", "O 0.417 0.879 -0.784", "O -2.163 0.327 -1.384", "H 2.506 1.218 0.020", "H -0.409 2.931 -0.303", "H -0.749 -0.192 1.278", "H 0.994 -2.146 -0.736", "H 1.870 -1.716 -1.955", "H -0.922 -2.390 0.186", "H -0.066 -3.634 0.612", "H -0.526 0.744 -1.069", "H 0.863 -0.003 -0.915", "H -2.142 -0.283 -0.589", "H -2.771 1.042 -1.146"], "intermediate 1": ["O 1.722 -1.649 -1.185", "Si 0.538 -0.609 -1.730", "O -1.048 -0.841 -1.228", "O 0.898 0.774 -2.591", "F 0.286 -1.528 -3.165", "O 0.857 0.371 -0.215", "F 0.871 -0.589 2.038", "O -1.316 -1.977 1.358", "O -0.483 1.457 2.951", "O -0.633 2.455 0.417", "H 1.859 -2.415 -1.760", "H -1.581 -1.344 -1.863", "H 0.802 0.670 -3.549", "H 0.309 1.202 -0.085", "H 0.897 -0.089 0.718", "H -1.338 -1.637 0.439", "H -0.513 -1.535 1.723", "H -1.328 1.125 3.290", "H 0.026 0.645 2.677", "H -0.175 3.308 0.381", "H -0.650 2.205 1.378"], "saddle 2": ["O -0.572 -1.983 0.976", "Si -0.258 -0.401 1.455", "O -1.399 0.468 2.312", "O 1.212 0.296 1.018", "F 0.407 -0.948 2.944", "O 1.107 2.867 -0.122", "F -1.592 2.413 -0.412", "O 0.533 -0.230 -2.390", "O 0.351 -2.916 -1.499", "O -0.965 0.172 -0.111", "H -0.287 -2.637 1.632", "H -2.055 0.947 1.788", "H 1.909 0.173 1.679", "H 1.243 1.981 0.278", "H 0.140 2.881 -0.279", "H 1.360 0.273 -2.328", "H 0.103 0.088 -3.200", "H 0.005 -2.646 -0.619", "H 0.488 -2.059 -1.948", "H -0.436 -0.042 -0.916", "H -1.295 1.303 -0.256"], "intermediate 2": ["O -0.323 -1.993 0.925", "Si -0.557 -0.399 1.427", "O -2.020 0.102 2.073", "O 0.733 0.685 1.283", "F 0.009 -0.833 3.029", "O 1.745 1.972 -0.876", "F -2.302 2.107 -0.566", "O 0.569 0.056 -2.396", "O 1.026 -2.548 -1.457", "O -1.164 0.042 -0.162", "H 0.044 -2.557 1.621", "H -2.059 0.009 3.035", "H 1.328 0.685 2.047", "H 1.363 1.560 -0.059", "H 1.325 2.843 -0.940", "H 1.037 0.828 -1.988", "H 0.128 0.393 -3.190", "H 0.547 -2.410 -0.610", "H 0.934 -1.681 -1.903", "H -0.555 -0.074 -0.922", "H -1.808 1.215 -0.372"], "saddle 3": ["O 2.559 0.562 1.458", "Si 1.885 0.499 -0.057", "O 0.892 -0.793 -0.353", "O 1.631 1.889 -0.922", "F 0.187 1.289 1.049", "O -1.006 -0.213 -2.272", "F -3.180 -0.508 1.102", "O -0.842 -1.770 1.509", "O -2.012 1.110 -0.138", "O 3.239 0.041 -0.945", "H 1.911 0.845 2.122", "H 0.238 -1.054 0.344", "H 0.894 2.405 -0.565", "H -1.746 -1.391 1.400", "H -0.271 -0.529 -1.694", "H -1.128 1.220 0.360", "H -0.943 -2.720 1.345", "H -2.642 0.291 0.492", "H -1.756 0.669 -0.993", "H 3.593 -0.832 -0.729", "H -1.502 -1.011 -2.512"], "the products' complex": ["O 0.374 0.848 2.014", "Si -1.014 1.257 1.241", "O -2.010 -0.011 1.019", "O -0.676 2.041 -0.158", "F 2.336 0.004 0.363", "O 1.342 -2.525 0.481", "F 1.503 1.093 -1.463", "O -0.245 -0.477 -2.845", "O -1.883 2.247 2.215", "O -1.121 -1.898 -0.627", "H 1.137 0.526 1.483", "H -1.702 -0.736 0.400", "H 0.109 1.765 -0.682", "H 0.408 0.111 -2.405", "H 1.263 -2.747 1.422", "H -0.936 0.121 -3.169", "H -0.266 -2.183 -0.224", "H -1.476 3.080 2.494", "H 1.757 -1.634 0.466", "H -0.856 -1.423 -1.450", "H 1.954 0.540 -0.576"]}, "notes_on_the_results": {"doubts": ["For saddle 2: the surface is so flat that the vibrations don't confirm it as a saddle."]}, "run_times": ["search by a learned potential (OrbMol-v2) plus a model of solvation, 3 runs (13 to 21 atoms): 159 to 1,021 s each on 16 vCPUs (AMD EPYC, Intel Xeon).", "convergence of saddles, with the descents to their ends, by B3LYP-D4 in C-PCM water, in PySCF, 4 runs (21 atoms): 392 to 517 s each on 8 vCPUs (AMD EPYC).", "relaxation of the lowest candidates by B3LYP-D4 in C-PCM water, in PySCF, 5 runs (21 atoms): 104 to 301 s each on 8 vCPUs (AMD EPYC, Intel Xeon).", "vibrations by B3LYP-D4 in C-PCM water, in PySCF, 8 runs (21 atoms): 310 to 478 s each on 16 vCPUs (AMD EPYC, Intel Xeon).", "def2-TZVPD single points in PySCF, in four functionals in SMD water, and in ωB97M-V also in C-PCM and a vacuum, 14 runs (2 to 21 atoms): 11 to 623 s each on 4 vCPUs (AMD EPYC, Intel Xeon).", "search by a learned potential (OrbMol-v2) plus a model of solvation, 4 runs (2 to 9 atoms): 10 to 208 s each on 4 vCPUs (AMD EPYC).", "relaxation of the lowest candidates by B3LYP-D4 in C-PCM water, in PySCF, 5 runs (2 to 13 atoms): 12 to 125 s each on 4 vCPUs (AMD EPYC).", "vibrations by B3LYP-D4 in C-PCM water, in PySCF, 5 runs (2 to 13 atoms): 7 to 176 s each on 4 vCPUs (AMD EPYC)."]}